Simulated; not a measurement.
{"formula": "SrPdPtGa2", "space_group": "P4/nmm", "property": "plasma frequency and Fermi velocity", "method": {"name": "r²SCAN", "program": "The DFT code and BoltzTraP2 26.3.1", "known_error": "In our tests on 28 metals, its plasma frequencies missed the measured ones by 13% in the median and were mostly too high, most of all in the magnets Fe and FeSn, at 1.7 and 2.6 times the measured."}, "notes": ["BoltzTraP2 interpolated the bands from 115 irreducible k-points. The sums over the Fermi surface are at 300 K, without spin–orbit coupling. The plasma frequency is Drude's, unscreened. All electrons are taken to have one mean free path λ, which isn't calculated. Correlations that make electrons heavier are left out."], "values": {"plasma_frequency_eV": 4.74, "rms_fermi_velocity_1e5_m_per_s": 6.13, "resistivity_times_mean_free_path_1e-16_ohm_m2": 14.1, "lowest_plasma_frequency_eV": 3.21, "highest_plasma_frequency_eV": 5.34, "resistivity_times_mean_free_path_along_best_axis_1e-16_ohm_m2": 10.9, "resistivity_times_mean_free_path_along_worst_axis_1e-16_ohm_m2": 33.8}, "structure": {"origin_choice": 2, "cell": {"a": 4.446, "c": 10.026}, "sites": [["Sr", "2c", 0.25, 0.25, 0.2473], ["Pd", "2a", 0.75, 0.25, 0], ["Pt", "2c", 0.25, 0.25, 0.6279], ["Ga", "2b", 0.75, 0.25, 0.5], ["Ga", "2c", 0.25, 0.25, 0.8788]], "relaxed_in": "r²SCAN", "starting_structure": "a calculated one from the Open Quantum Materials Database"}, "ground_state": {"method": "r²SCAN", "program": "dft", "energy_above_hull_meV_per_atom": 0, "magnetic_order": "none"}, "notes_on_the_results": {"notes": ["The plasma frequency is 5.34 eV in the ab plane and 3.21 along c, with a root mean square of 4.74. On their own k-mesh, these sums have 0.45 states per eV and atom at the Fermi level.", "The resistivity times λ is 10.9 × 10⁻¹⁶ Ω m² in the ab plane and 33.8 along c, with a harmonic mean of 14.1."]}, "run_times": {"this_property": ["r²SCAN single point with band energies (10 atoms, 256 k-points, bands at 50 k-points): 24 s on 4 vCPUs (AMD EPYC).", "r²SCAN single point with band energies, 2 runs (10 atoms, 256 k-points): 13 s (bands at 115 k-points) and 16 s (bands at 320 k-points) on 16 vCPUs (AMD EPYC).", "BoltzTraP2, band interpolation and Boltzmann transport, 2 runs (10 atoms, 10 bands): 7 s (50 irreducible k-points) and 8 s (115 irreducible k-points) on 4 vCPUs (AMD EPYC).", "Together these used 10 vCPU-minutes."]}}